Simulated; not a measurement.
{"series": "N in place of the X (X is the site's own atom), at the dangling bond that H110 leaves in a stack of SiO₂ on Si(001) (model 3), and in stacks of the same bonding, by the channel's share of Ge", "what_changes": "the channel's share of Ge", "about": "These values are gathered from the members' own records, and the series may have further members that aren't given here. A pair of members is compared in the methods that have both. The methods disagree on it if two put it in opposite orders, each by more than any stated margin, and it's otherwise too close to tell if one is within that margin. Signs are counted likewise. A percentage is null where the mean size is within the margin. Agreement between methods doesn't show that they're right.", "quantities": [{"quantity": "the energy that passivation takes up, in eV, with atoms exchanged with their elements and the Fermi level at mid-gap in the material that each member names", "methods_and_checks": [{"for": ["25%: a dangling bond on Si, backed by three Si, with Si₀.₇₅Ge₀.₂₅"], "about": "Plane-wave PAW DFT, with waves that fade out about a cutoff of 510 eV and end at 561, the one k-point (¼, ¼, ¼) and 0.01 eV of Gaussian smearing. The meta-GGA r²SCAN and the screened hybrid HSE06 each relaxed all the atoms, at a fixed lattice. The learned potential PET-MAD proposed the forms. Each defect is in its lowest held charge, and a group such as OH is whole unless a note says otherwise. A layer's band edges are calculated apart, in the same functional on a k-mesh, and lined up by the potential at its inner atoms. They are the bulk material's, and lack a thin layer's confinement, though a monolayer's are those of the lone sheet. A crystal's have r²SCAN's shift from spin–orbit coupling, which nothing else has, and a glass's lie in the tails of its bands. Against 10 measured activation energies of H₂'s reaction with dangling bonds and of the H's loss, with zero-point terms, HSE06 was 0.35 eV off on average (16% of their size). That missed our marks, but beat predicting no change between like cases. The others' mean misses were: HISS 0.36 eV (17%), r²SCAN 0.39 eV (18%). At the Si and Ge of a channel, its barriers counted from H₂ in the gas were on average 0.33 eV too low (21%), and its energies to free an H atom 0.48 eV too high (18%). Some of the measured barriers count from H₂ dissolved in the oxide, which could move that first error by 0.1 eV (6%) either way. Those are all in Si, SiGe, SiC or SiO₂, and no other material's, passivant's or step's energy was checked. r²SCAN's anharmonic X–H stretches were on average 2.6% from 12 measured ones, some of them on free surfaces. That failed our check, as it did no better between like cases than predicting no change. Against 10 measured levels of dangling bonds at Si and SiC under SiO₂, HSE06 was 0.58 eV off on average (28% of the gap). That failed our check, as it did no better between like cases than predicting no change. On Si its +1/0 levels were on average 0.31 eV too low (28%), and its 0/−1 levels 0.13 eV too high (12%). On SiC those of a C adatom over a second-layer C, which may not be the measured centre, were 2.01 eV too high (62%). Against 46 measured levels of main-group defects in bulk crystals, placed in the middle of such stacks' channels, HSE06 gave a value for 43, and was 0.13 eV off on average (7% of the gap). That missed our marks, but beat predicting no change between like cases. Against 24 measured levels of transition metals placed likewise, HSE06 was 0.18 eV off on average (13% of the gap). That passed our check. Against 9 measured levels in insulators, which are less surely assigned, HSE06 gave a value for 7, and was 0.54 eV off on average (8% of the insulator's calculated gap), mostly too low. That missed our marks, but beat predicting no change between like cases. Against 36 measured valence offsets at insulators, HSE06 was 0.73 eV off on average (36% of their size), mostly too low. That missed our marks, but beat predicting no change between like cases. HSE06's isotropic hyperfine couplings were a median of 22% from 9 measured ones. That missed our marks, but beat predicting no change between like cases. On SiO₂ on strained Si₀.₇₅Ge₀.₂₅(001): The disorder of so small a cell leaves a built-in field of about 0.5 V/nm in the film, in HSE06, which shifts its levels with depth. The alloy's order has two planes of pure Si and two of half Ge in turn, which a trend with depth will follow. The three planes beside interface 2 have no Ge."}, {"for": ["50%: a dangling bond on Si, backed by two Si and one Ge, with Si₀.₅Ge₀.₅"], "about": "Plane-wave PAW DFT, with waves that fade out about a cutoff of 510 eV and end at 561, the one k-point (¼, ¼, ¼) and 0.01 eV of Gaussian smearing. The meta-GGA r²SCAN and the screened hybrid HSE06 each relaxed all the atoms, at a fixed lattice. The learned potential PET-MAD proposed the forms. Each defect is in its lowest held charge, and a group such as OH is whole unless a note says otherwise. A layer's band edges are calculated apart, in the same functional on a k-mesh, and lined up by the potential at its inner atoms. They are the bulk material's, and lack a thin layer's confinement, though a monolayer's are those of the lone sheet. A crystal's have r²SCAN's shift from spin–orbit coupling, which nothing else has, and a glass's lie in the tails of its bands. Against 10 measured activation energies of H₂'s reaction with dangling bonds and of the H's loss, with zero-point terms, HSE06 was 0.35 eV off on average (16% of their size). That missed our marks, but beat predicting no change between like cases. The others' mean misses were: HISS 0.36 eV (17%), r²SCAN 0.39 eV (18%). At the Si and Ge of a channel, its barriers counted from H₂ in the gas were on average 0.33 eV too low (21%), and its energies to free an H atom 0.48 eV too high (18%). Some of the measured barriers count from H₂ dissolved in the oxide, which could move that first error by 0.1 eV (6%) either way. Those are all in Si, SiGe, SiC or SiO₂, and no other material's, passivant's or step's energy was checked. r²SCAN's anharmonic X–H stretches were on average 2.6% from 12 measured ones, some of them on free surfaces. That failed our check, as it did no better between like cases than predicting no change. Against 10 measured levels of dangling bonds at Si and SiC under SiO₂, HSE06 was 0.58 eV off on average (28% of the gap). That failed our check, as it did no better between like cases than predicting no change. On Si its +1/0 levels were on average 0.31 eV too low (28%), and its 0/−1 levels 0.13 eV too high (12%). On SiC those of a C adatom over a second-layer C, which may not be the measured centre, were 2.01 eV too high (62%). Against 46 measured levels of main-group defects in bulk crystals, placed in the middle of such stacks' channels, HSE06 gave a value for 43, and was 0.13 eV off on average (7% of the gap). That missed our marks, but beat predicting no change between like cases. Against 24 measured levels of transition metals placed likewise, HSE06 was 0.18 eV off on average (13% of the gap). That passed our check. Against 9 measured levels in insulators, which are less surely assigned, HSE06 gave a value for 7, and was 0.54 eV off on average (8% of the insulator's calculated gap), mostly too low. That missed our marks, but beat predicting no change between like cases. Against 36 measured valence offsets at insulators, HSE06 was 0.73 eV off on average (36% of their size), mostly too low. That missed our marks, but beat predicting no change between like cases. HSE06's isotropic hyperfine couplings were a median of 22% from 9 measured ones. That missed our marks, but beat predicting no change between like cases. For SiO₂ on strained Si₀.₅Ge₀.₅(001), the HSE06 barrier for electrons from Si₀.₅Ge₀.₅ into amorphous SiO₂, as a mean over its interfaces, is 0.70 eV (23%) under one laboratory's measurement. On SiO₂ on strained Si₀.₅Ge₀.₅(001): The disorder of so small a cell leaves a built-in field of about 0.5 V/nm in the film, in HSE06, which shifts its levels with depth."}], "members": [{"member": "25%: a dangling bond on Si, backed by three Si, with Si₀.₇₅Ge₀.₂₅", "note": "With the passivant: In HSE06's charge −1 the unpaired carrier is diffuse, with 57% of its spin near the defect and at most 15% on any atom, and the level 0/−1 lies near or past a band edge. So that may be a shallow state which this small cell confines, and whose depth it can't give.", "HSE06": -0.25, "HISS": -0.08, "r²SCAN": -0.39}, {"member": "50%: a dangling bond on Si, backed by two Si and one Ge, with Si₀.₅Ge₀.₅", "note": "With the passivant: In HSE06's charge −1 the unpaired carrier is diffuse, with 60% of its spin near the defect and at most 14% on any atom, and the level 0/−1 lies near or past a band edge. So that may be a shallow state which this small cell confines, and whose depth it can't give.", "HSE06": -0.14, "HISS": 0.07, "r²SCAN": -0.26}], "agreement": {"margin": 0.05, "all methods": {"on_each_member's_sign": {"agree": 1, "disagree": 1}, "on_each_pair's_order": {"agree": 1, "disagree": 0}}, "HISS against HSE06": {"on_each_member's_sign": {"agree": 1, "disagree": 1}, "on_each_pair's_order": {"agree": 1, "disagree": 0}, "mean_difference": 0.19, "mean_absolute_difference_as_percent_of_the_mean_size": 97.4, "mean_absolute_difference_in_changes_between_members_as_percent_of_their_mean_size": 36.4}, "r²SCAN against HSE06": {"on_each_member's_sign": {"agree": 2, "disagree": 0}, "on_each_pair's_order": {"agree": 1, "disagree": 0}, "mean_difference": -0.13, "mean_absolute_difference_as_percent_of_the_mean_size": 66.7, "mean_absolute_difference_in_changes_between_members_as_percent_of_their_mean_size": 18.2}}}, {"quantity": "the level 0/−1 with the passivant, in eV over the valence edge of the material that each member names", "methods_and_checks": [{"for": ["25%: a dangling bond on Si, backed by three Si, with Si₀.₇₅Ge₀.₂₅"], "about": "Plane-wave PAW DFT, with waves that fade out about a cutoff of 510 eV and end at 561, the one k-point (¼, ¼, ¼) and 0.01 eV of Gaussian smearing. The meta-GGA r²SCAN and the screened hybrid HSE06 each relaxed all the atoms, at a fixed lattice. The learned potential PET-MAD proposed the forms. Each defect is in its lowest held charge, and a group such as OH is whole unless a note says otherwise. A layer's band edges are calculated apart, in the same functional on a k-mesh, and lined up by the potential at its inner atoms. They are the bulk material's, and lack a thin layer's confinement, though a monolayer's are those of the lone sheet. A crystal's have r²SCAN's shift from spin–orbit coupling, which nothing else has, and a glass's lie in the tails of its bands. Against 10 measured activation energies of H₂'s reaction with dangling bonds and of the H's loss, with zero-point terms, HSE06 was 0.35 eV off on average (16% of their size). That missed our marks, but beat predicting no change between like cases. The others' mean misses were: HISS 0.36 eV (17%), r²SCAN 0.39 eV (18%). At the Si and Ge of a channel, its barriers counted from H₂ in the gas were on average 0.33 eV too low (21%), and its energies to free an H atom 0.48 eV too high (18%). Some of the measured barriers count from H₂ dissolved in the oxide, which could move that first error by 0.1 eV (6%) either way. Those are all in Si, SiGe, SiC or SiO₂, and no other material's, passivant's or step's energy was checked. r²SCAN's anharmonic X–H stretches were on average 2.6% from 12 measured ones, some of them on free surfaces. That failed our check, as it did no better between like cases than predicting no change. Against 10 measured levels of dangling bonds at Si and SiC under SiO₂, HSE06 was 0.58 eV off on average (28% of the gap). That failed our check, as it did no better between like cases than predicting no change. On Si its +1/0 levels were on average 0.31 eV too low (28%), and its 0/−1 levels 0.13 eV too high (12%). On SiC those of a C adatom over a second-layer C, which may not be the measured centre, were 2.01 eV too high (62%). Against 46 measured levels of main-group defects in bulk crystals, placed in the middle of such stacks' channels, HSE06 gave a value for 43, and was 0.13 eV off on average (7% of the gap). That missed our marks, but beat predicting no change between like cases. Against 24 measured levels of transition metals placed likewise, HSE06 was 0.18 eV off on average (13% of the gap). That passed our check. Against 9 measured levels in insulators, which are less surely assigned, HSE06 gave a value for 7, and was 0.54 eV off on average (8% of the insulator's calculated gap), mostly too low. That missed our marks, but beat predicting no change between like cases. Against 36 measured valence offsets at insulators, HSE06 was 0.73 eV off on average (36% of their size), mostly too low. That missed our marks, but beat predicting no change between like cases. HSE06's isotropic hyperfine couplings were a median of 22% from 9 measured ones. That missed our marks, but beat predicting no change between like cases. On SiO₂ on strained Si₀.₇₅Ge₀.₂₅(001): The disorder of so small a cell leaves a built-in field of about 0.5 V/nm in the film, in HSE06, which shifts its levels with depth. The alloy's order has two planes of pure Si and two of half Ge in turn, which a trend with depth will follow. The three planes beside interface 2 have no Ge."}, {"for": ["50%: a dangling bond on Si, backed by two Si and one Ge, with Si₀.₅Ge₀.₅"], "about": "Plane-wave PAW DFT, with waves that fade out about a cutoff of 510 eV and end at 561, the one k-point (¼, ¼, ¼) and 0.01 eV of Gaussian smearing. The meta-GGA r²SCAN and the screened hybrid HSE06 each relaxed all the atoms, at a fixed lattice. The learned potential PET-MAD proposed the forms. Each defect is in its lowest held charge, and a group such as OH is whole unless a note says otherwise. A layer's band edges are calculated apart, in the same functional on a k-mesh, and lined up by the potential at its inner atoms. They are the bulk material's, and lack a thin layer's confinement, though a monolayer's are those of the lone sheet. A crystal's have r²SCAN's shift from spin–orbit coupling, which nothing else has, and a glass's lie in the tails of its bands. Against 10 measured activation energies of H₂'s reaction with dangling bonds and of the H's loss, with zero-point terms, HSE06 was 0.35 eV off on average (16% of their size). That missed our marks, but beat predicting no change between like cases. The others' mean misses were: HISS 0.36 eV (17%), r²SCAN 0.39 eV (18%). At the Si and Ge of a channel, its barriers counted from H₂ in the gas were on average 0.33 eV too low (21%), and its energies to free an H atom 0.48 eV too high (18%). Some of the measured barriers count from H₂ dissolved in the oxide, which could move that first error by 0.1 eV (6%) either way. Those are all in Si, SiGe, SiC or SiO₂, and no other material's, passivant's or step's energy was checked. r²SCAN's anharmonic X–H stretches were on average 2.6% from 12 measured ones, some of them on free surfaces. That failed our check, as it did no better between like cases than predicting no change. Against 10 measured levels of dangling bonds at Si and SiC under SiO₂, HSE06 was 0.58 eV off on average (28% of the gap). That failed our check, as it did no better between like cases than predicting no change. On Si its +1/0 levels were on average 0.31 eV too low (28%), and its 0/−1 levels 0.13 eV too high (12%). On SiC those of a C adatom over a second-layer C, which may not be the measured centre, were 2.01 eV too high (62%). Against 46 measured levels of main-group defects in bulk crystals, placed in the middle of such stacks' channels, HSE06 gave a value for 43, and was 0.13 eV off on average (7% of the gap). That missed our marks, but beat predicting no change between like cases. Against 24 measured levels of transition metals placed likewise, HSE06 was 0.18 eV off on average (13% of the gap). That passed our check. Against 9 measured levels in insulators, which are less surely assigned, HSE06 gave a value for 7, and was 0.54 eV off on average (8% of the insulator's calculated gap), mostly too low. That missed our marks, but beat predicting no change between like cases. Against 36 measured valence offsets at insulators, HSE06 was 0.73 eV off on average (36% of their size), mostly too low. That missed our marks, but beat predicting no change between like cases. HSE06's isotropic hyperfine couplings were a median of 22% from 9 measured ones. That missed our marks, but beat predicting no change between like cases. For SiO₂ on strained Si₀.₅Ge₀.₅(001), the HSE06 barrier for electrons from Si₀.₅Ge₀.₅ into amorphous SiO₂, as a mean over its interfaces, is 0.70 eV (23%) under one laboratory's measurement. On SiO₂ on strained Si₀.₅Ge₀.₅(001): The disorder of so small a cell leaves a built-in field of about 0.5 V/nm in the film, in HSE06, which shifts its levels with depth."}], "members": [{"member": "25%: a dangling bond on Si, backed by three Si, with Si₀.₇₅Ge₀.₂₅", "note": "With the passivant: In HSE06's charge −1 the unpaired carrier is diffuse, with 57% of its spin near the defect and at most 15% on any atom, and the level 0/−1 lies near or past a band edge. So that may be a shallow state which this small cell confines, and whose depth it can't give.", "HSE06": 1.09, "HISS": 1.42, "TASK": 0.99}, {"member": "50%: a dangling bond on Si, backed by two Si and one Ge, with Si₀.₅Ge₀.₅", "note": "With the passivant: In HSE06's charge −1 the unpaired carrier is diffuse, with 60% of its spin near the defect and at most 14% on any atom, and the level 0/−1 lies near or past a band edge. So that may be a shallow state which this small cell confines, and whose depth it can't give.", "HSE06": 0.87, "HISS": 1.2, "TASK": 0.82, "r²SCAN": 0.57}], "agreement": {"margin": 0.05, "HISS against HSE06": {"on_each_member's_sign": {"agree": 2, "disagree": 0}, "on_each_pair's_order": {"agree": 1, "disagree": 0}, "mean_difference": 0.33, "mean_absolute_difference_as_percent_of_the_mean_size": 33.7, "mean_absolute_difference_in_changes_between_members_as_percent_of_their_mean_size": 0.0}, "TASK against HSE06": {"on_each_member's_sign": {"agree": 2, "disagree": 0}, "on_each_pair's_order": {"agree": 1, "disagree": 0}, "mean_difference": -0.075, "mean_absolute_difference_as_percent_of_the_mean_size": 7.7, "mean_absolute_difference_in_changes_between_members_as_percent_of_their_mean_size": 22.7}}}, {"quantity": "the level −1/−2 with the passivant, in eV over the valence edge of the material that each member names", "methods_and_checks": [{"for": ["25%: a dangling bond on Si, backed by three Si, with Si₀.₇₅Ge₀.₂₅"], "about": "Plane-wave PAW DFT, with waves that fade out about a cutoff of 510 eV and end at 561, the one k-point (¼, ¼, ¼) and 0.01 eV of Gaussian smearing. The meta-GGA r²SCAN and the screened hybrid HSE06 each relaxed all the atoms, at a fixed lattice. The learned potential PET-MAD proposed the forms. Each defect is in its lowest held charge, and a group such as OH is whole unless a note says otherwise. A layer's band edges are calculated apart, in the same functional on a k-mesh, and lined up by the potential at its inner atoms. They are the bulk material's, and lack a thin layer's confinement, though a monolayer's are those of the lone sheet. A crystal's have r²SCAN's shift from spin–orbit coupling, which nothing else has, and a glass's lie in the tails of its bands. Against 10 measured activation energies of H₂'s reaction with dangling bonds and of the H's loss, with zero-point terms, HSE06 was 0.35 eV off on average (16% of their size). That missed our marks, but beat predicting no change between like cases. The others' mean misses were: HISS 0.36 eV (17%), r²SCAN 0.39 eV (18%). At the Si and Ge of a channel, its barriers counted from H₂ in the gas were on average 0.33 eV too low (21%), and its energies to free an H atom 0.48 eV too high (18%). Some of the measured barriers count from H₂ dissolved in the oxide, which could move that first error by 0.1 eV (6%) either way. Those are all in Si, SiGe, SiC or SiO₂, and no other material's, passivant's or step's energy was checked. r²SCAN's anharmonic X–H stretches were on average 2.6% from 12 measured ones, some of them on free surfaces. That failed our check, as it did no better between like cases than predicting no change. Against 10 measured levels of dangling bonds at Si and SiC under SiO₂, HSE06 was 0.58 eV off on average (28% of the gap). That failed our check, as it did no better between like cases than predicting no change. On Si its +1/0 levels were on average 0.31 eV too low (28%), and its 0/−1 levels 0.13 eV too high (12%). On SiC those of a C adatom over a second-layer C, which may not be the measured centre, were 2.01 eV too high (62%). Against 46 measured levels of main-group defects in bulk crystals, placed in the middle of such stacks' channels, HSE06 gave a value for 43, and was 0.13 eV off on average (7% of the gap). That missed our marks, but beat predicting no change between like cases. Against 24 measured levels of transition metals placed likewise, HSE06 was 0.18 eV off on average (13% of the gap). That passed our check. Against 9 measured levels in insulators, which are less surely assigned, HSE06 gave a value for 7, and was 0.54 eV off on average (8% of the insulator's calculated gap), mostly too low. That missed our marks, but beat predicting no change between like cases. Against 36 measured valence offsets at insulators, HSE06 was 0.73 eV off on average (36% of their size), mostly too low. That missed our marks, but beat predicting no change between like cases. HSE06's isotropic hyperfine couplings were a median of 22% from 9 measured ones. That missed our marks, but beat predicting no change between like cases. On SiO₂ on strained Si₀.₇₅Ge₀.₂₅(001): The disorder of so small a cell leaves a built-in field of about 0.5 V/nm in the film, in HSE06, which shifts its levels with depth. The alloy's order has two planes of pure Si and two of half Ge in turn, which a trend with depth will follow. The three planes beside interface 2 have no Ge."}, {"for": ["50%: a dangling bond on Si, backed by two Si and one Ge, with Si₀.₅Ge₀.₅"], "about": "Plane-wave PAW DFT, with waves that fade out about a cutoff of 510 eV and end at 561, the one k-point (¼, ¼, ¼) and 0.01 eV of Gaussian smearing. The meta-GGA r²SCAN and the screened hybrid HSE06 each relaxed all the atoms, at a fixed lattice. The learned potential PET-MAD proposed the forms. Each defect is in its lowest held charge, and a group such as OH is whole unless a note says otherwise. A layer's band edges are calculated apart, in the same functional on a k-mesh, and lined up by the potential at its inner atoms. They are the bulk material's, and lack a thin layer's confinement, though a monolayer's are those of the lone sheet. A crystal's have r²SCAN's shift from spin–orbit coupling, which nothing else has, and a glass's lie in the tails of its bands. Against 10 measured activation energies of H₂'s reaction with dangling bonds and of the H's loss, with zero-point terms, HSE06 was 0.35 eV off on average (16% of their size). That missed our marks, but beat predicting no change between like cases. The others' mean misses were: HISS 0.36 eV (17%), r²SCAN 0.39 eV (18%). At the Si and Ge of a channel, its barriers counted from H₂ in the gas were on average 0.33 eV too low (21%), and its energies to free an H atom 0.48 eV too high (18%). Some of the measured barriers count from H₂ dissolved in the oxide, which could move that first error by 0.1 eV (6%) either way. Those are all in Si, SiGe, SiC or SiO₂, and no other material's, passivant's or step's energy was checked. r²SCAN's anharmonic X–H stretches were on average 2.6% from 12 measured ones, some of them on free surfaces. That failed our check, as it did no better between like cases than predicting no change. Against 10 measured levels of dangling bonds at Si and SiC under SiO₂, HSE06 was 0.58 eV off on average (28% of the gap). That failed our check, as it did no better between like cases than predicting no change. On Si its +1/0 levels were on average 0.31 eV too low (28%), and its 0/−1 levels 0.13 eV too high (12%). On SiC those of a C adatom over a second-layer C, which may not be the measured centre, were 2.01 eV too high (62%). Against 46 measured levels of main-group defects in bulk crystals, placed in the middle of such stacks' channels, HSE06 gave a value for 43, and was 0.13 eV off on average (7% of the gap). That missed our marks, but beat predicting no change between like cases. Against 24 measured levels of transition metals placed likewise, HSE06 was 0.18 eV off on average (13% of the gap). That passed our check. Against 9 measured levels in insulators, which are less surely assigned, HSE06 gave a value for 7, and was 0.54 eV off on average (8% of the insulator's calculated gap), mostly too low. That missed our marks, but beat predicting no change between like cases. Against 36 measured valence offsets at insulators, HSE06 was 0.73 eV off on average (36% of their size), mostly too low. That missed our marks, but beat predicting no change between like cases. HSE06's isotropic hyperfine couplings were a median of 22% from 9 measured ones. That missed our marks, but beat predicting no change between like cases. For SiO₂ on strained Si₀.₅Ge₀.₅(001), the HSE06 barrier for electrons from Si₀.₅Ge₀.₅ into amorphous SiO₂, as a mean over its interfaces, is 0.70 eV (23%) under one laboratory's measurement. On SiO₂ on strained Si₀.₅Ge₀.₅(001): The disorder of so small a cell leaves a built-in field of about 0.5 V/nm in the film, in HSE06, which shifts its levels with depth."}], "members": [{"member": "25%: a dangling bond on Si, backed by three Si, with Si₀.₇₅Ge₀.₂₅", "note": "With the passivant: In HSE06's charge −1 the unpaired carrier is diffuse, with 57% of its spin near the defect and at most 15% on any atom, and the level 0/−1 lies near or past a band edge. So that may be a shallow state which this small cell confines, and whose depth it can't give.", "HSE06": 1.44, "HISS": 1.62, "TASK": 1.22}, {"member": "50%: a dangling bond on Si, backed by two Si and one Ge, with Si₀.₅Ge₀.₅", "note": "With the passivant: In HSE06's charge −1 the unpaired carrier is diffuse, with 60% of its spin near the defect and at most 14% on any atom, and the level 0/−1 lies near or past a band edge. So that may be a shallow state which this small cell confines, and whose depth it can't give.", "HSE06": 0.98, "HISS": 1.15, "TASK": 0.67, "r²SCAN": 0.67}], "agreement": {"margin": 0.05, "HISS against HSE06": {"on_each_member's_sign": {"agree": 2, "disagree": 0}, "on_each_pair's_order": {"agree": 1, "disagree": 0}, "mean_difference": 0.175, "mean_absolute_difference_as_percent_of_the_mean_size": 14.5, "mean_absolute_difference_in_changes_between_members_as_percent_of_their_mean_size": 2.2}, "TASK against HSE06": {"on_each_member's_sign": {"agree": 2, "disagree": 0}, "on_each_pair's_order": {"agree": 1, "disagree": 0}, "mean_difference": -0.265, "mean_absolute_difference_as_percent_of_the_mean_size": 21.9, "mean_absolute_difference_in_changes_between_members_as_percent_of_their_mean_size": 19.6}}}]}